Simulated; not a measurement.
{"formula": "Sc3AuGa3", "space_group": "Imm2", "property": "electric field gradients and quadrupole couplings", "method": {"name": "r²SCAN", "program": "dft", "known_error": "These runs use the DFT code's usual PAW data, as the ground state did."}, "notes": ["The gradients are for atoms at rest. Vzz is the tensor's principal value of largest size. A coupling is the size of eQVzz/h, for the isotope's tabulated quadrupole moment Q (Stone, IAEA, INDC(NDS)-0833, 2021). A site's number counts its element's sites in the structure's order.", "Spin–orbit coupling is left out, which can move the gradients at and beside Au. In our tests it moved some heavy elements' by next to nothing, and Bi's in Bi₂Se₃ by over half.", "The gradients are those of the magnetic state, whose order, uneven filling of the orbitals or slight distortion can give a site a gradient or an asymmetry that the structure's symmetry forbids. Where it makes a site's atoms differ, the largest is given. An NQR line leaves out the hyperfine field of that order, which would split it."], "caution": "Some of these results are doubtful; see the notes after them.", "structure": {"cell": {"a": 3.399, "b": 4.248, "c": 18.407}, "sites": [["Sc", "2a", 0, 0, 0], ["Sc", "2a", 0, 0, 0.3906], ["Sc", "2b", 0, 0.5, 0.1947], ["Au", "2b", 0, 0.5, 0.7635], ["Ga", "2a", 0, 0, 0.5492], ["Ga", "2a", 0, 0, 0.8451], ["Ga", "2b", 0, 0.5, 0.627]], "relaxed_in": "r²SCAN", "starting_structure": "a calculated one from the Alexandria database"}, "values": {"sites": {"Sc1": {"Vzz_1e21_V_per_m2": 1.59, "asymmetry": 0.4, "isotope": "45Sc", "quadrupole_coupling_size_MHz": 8.48, "highest_NQR_line_MHz": 1.79}, "Sc2": {"Vzz_1e21_V_per_m2": -1.45, "asymmetry": 0.52, "isotope": "45Sc", "quadrupole_coupling_size_MHz": 7.69, "highest_NQR_line_MHz": 1.6}, "Sc3": {"Vzz_1e21_V_per_m2": 1.63, "asymmetry": 0.32, "isotope": "45Sc", "quadrupole_coupling_size_MHz": 8.67, "highest_NQR_line_MHz": 1.84}, "Au": {"Vzz_1e21_V_per_m2": 35.3, "asymmetry": 0.09, "Vzz_axis": "along a", "isotope": "197Au", "quadrupole_coupling_size_MHz": 467, "highest_NQR_line_MHz": 234}, "Ga1": {"Vzz_1e21_V_per_m2": 5.88, "asymmetry": 0.07, "isotope": "69Ga", "quadrupole_coupling_size_MHz": 24.3, "highest_NQR_line_MHz": 12.2}, "Ga2": {"Vzz_1e21_V_per_m2": 9.86, "asymmetry": 0.42, "isotope": "69Ga", "quadrupole_coupling_size_MHz": 40.8, "highest_NQR_line_MHz": 21.0}, "Ga3": {"Vzz_1e21_V_per_m2": 5.37, "asymmetry": 0.98, "isotope": "69Ga", "quadrupole_coupling_size_MHz": 22.2, "highest_NQR_line_MHz": 12.8}}}, "ground_state": {"method": "r²SCAN", "program": "dft", "energy_above_hull_meV_per_atom": 48, "magnetic_order": "ferromagnetic", "kind_of_order_is_decided_in_this_method": false}, "notes_on_the_results": {"notes": ["By Löwdin's projections in the DFT code, Au's d orbitals hold 9.55 electrons, and dxy + dx²−y² − (dxz + dyz)/2 − dz² is −0.07, with z along the axis of Vzz. These counts move charge from anions to cations, so they compare only between sites with like neighbours, and to about 0.03 electron. A positive imbalance makes Vzz more positive, but uneven p orbitals, which aren't counted, often outweigh it.", "The gradient at Au is less sure than the known error says. Those of linear gold(I) were 11 to 38% too small, and those of square-planar gold(III) up to 1.9 mm/s off, most of all where the measured one is near zero.", "At Sc1, Sc2, Sc3, Ga1, Ga2 and Ga3, a coarser mesh of k-points may change the gradient by up to a quarter, or by 0.04 × 10²¹ V/m² where it is small.", "Where the asymmetry is near 1, Vzz's sign and axis say little.", "The remaining notes are on the crystal's structure and ground state.", "The magnetic order is undecided, since the lowest states are too close to rank with confidence. DFT often gives a metal weak moments that the real one lacks, so this one's may not be real."]}, "run_times": {"this_property": ["r²SCAN single point with electric field gradients (7 atoms, 3,125 k-points, spin-polarised): 2.8 min on 16 vCPUs (Intel Xeon).", "r²SCAN single point with electric field gradients on a coarser k-mesh as a check (7 atoms, 1,620 k-points, spin-polarised): 4.4 min on 4 vCPUs (Intel Xeon).", "r²SCAN single point (7 atoms, 640 k-points, spin-polarised): 54 s on 16 vCPUs (AMD EPYC).", "Together these used 76 vCPU-minutes."]}}